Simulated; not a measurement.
{"formula": "YbOs2Si2", "space_group": "I4/mmm", "property": "plasma frequency and Fermi velocity", "method": {"name": "r²SCAN", "program": "The DFT code and BoltzTraP2 26.3.1", "known_error": "In our tests on 28 metals, its plasma frequencies missed the measured ones by 13% in the median and were mostly too high, most of all in the magnets Fe and FeSn, at 1.7 and 2.6 times the measured."}, "notes": ["BoltzTraP2 interpolated the bands from 2664 irreducible k-points. The sums over the Fermi surface are at 300 K, without spin–orbit coupling, averaged over magnetic domains. The plasma frequency is Drude's, unscreened. All electrons are taken to have one mean free path λ, which isn't calculated. Correlations that make electrons heavier are left out.", "These are the figures of the magnetic order that is given, and can change much with that order.", "The remaining notes are on the crystal's structure and ground state.", "r²SCAN binds trivalent Yb too weakly, by about 0.6 eV for each Yb atom beyond its usual error, and divalent YbCl₂ by 0.4, in our tests against measurement. It also puts Yb's filled 4f levels too high, which narrows the gap of a compound of divalent Yb or closes it."], "caution": "The crystal's structure or ground state is in some doubt; see the notes after the results.", "structure": {"cell": {"a": 4.154, "c": 9.635}, "sites": [["Yb", "2a", 0, 0, 0], ["Os", "4d", 0, 0.5, 0.25], ["Si", "4e", 0, 0, 0.3706]], "relaxed_in": "r²SCAN", "starting_structure": "a calculated one from the Materials Project"}, "values": {"plasma_frequency_eV": 3.1, "rms_fermi_velocity_1e5_m_per_s": 2.35, "resistivity_times_mean_free_path_1e-16_ohm_m2": 14.7, "lowest_plasma_frequency_eV": 2.14, "highest_plasma_frequency_eV": 3.49, "resistivity_times_mean_free_path_along_best_axis_1e-16_ohm_m2": 12.3, "resistivity_times_mean_free_path_along_worst_axis_1e-16_ohm_m2": 24.4}, "ground_state": {"method": "r²SCAN", "program": "dft", "energy_above_hull_meV_per_atom": 0, "magnetic_order": "antiferromagnetic", "kind_of_order_is_decided_in_this_method": false}, "notes_on_the_results": {"notes": ["The plasma frequency is 3.49 eV in the ab plane and 2.14 along c, with a root mean square of 3.10. On their own k-mesh, these sums have 1.11 states per eV and atom at the Fermi level.", "The resistivity times λ is 12.3 × 10⁻¹⁶ Ω m² in the ab plane and 24.4 along c, with a harmonic mean of 14.7.", "The remaining notes are on the crystal's structure and ground state.", "The magnetic order is undecided, since the lowest states are too close to rank with confidence. DFT often gives a metal weak moments that the real one lacks, so this one's may not be real.", "Spin–orbit coupling takes the ground state's density of states at the Fermi level from 1.11 to 1.52 per eV per atom. So large a change may come from a sharp peak, and is then unreliable.", "Spin–orbit coupling takes the ground state's largest spin moment from 0.32 to 0.21 μB."]}, "run_times": {"this_property": ["r²SCAN single point with band energies, 12 runs (10 atoms, 576 k-points, spin-polarised): from 2.0 min (bands at 134 k-points) to 3.2 min (bands at 494 k-points) on 16 vCPUs (AMD EPYC), summing to 31 min.", "BoltzTraP2, band interpolation and Boltzmann transport, 4 runs (10 atoms, 20 bands): from 13 s (134 irreducible k-points) to 68 s (2,664 irreducible k-points) on 4 vCPUs (AMD EPYC), summing to 1.9 min.", "Together these used 8.3 vCPU-hours."]}}